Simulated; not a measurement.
{"formula": "CdGeP2", "space_group": "I-42d", "property": "point defect", "of": {"defect": "P on Cd's site"}, "method": {"name": "HSE06 supercell at one k-point, with the atoms held where r²SCAN left them after a search in PBEsol, and corrected for its size", "program": "VASP 6.6.1, with our DFT code for the band gap and the permittivities, and pydefect 0.10.1 for the correction", "known_error": "This sort of defect wasn't checked systematically, but donors' levels deeper than 0.1 eV were 0.3 eV from measured ones on average, and anion vacancies' 0.5 eV."}, "notes": ["Charges from +3 to −3 were calculated, in a supercell of 48 atoms whose images lie 10.6 Å apart. There, at one mean-value k-point, away from Γ, VASP relaxed 27 defect structures with PBEsol, and then, with r²SCAN, the best at each charge that the defect held. A relaxation stops, often at its first step in the second functional, once it is predicted to gain under 4 meV more in the first or 8 meV in the second, and that gain is counted. One that runs out of steps may have up to 50 meV left. The size correction (after Kumagai and Oba) uses a static permittivity of 13.2 to 13.3 by axis.", "The remaining notes are on the crystal's structure and ground state.", "The gap in r²SCAN is typically 20 to 30% too narrow, by our tests."], "caution": "Some of these results are doubtful; see the notes after them.", "values": {"host_band_gap_eV": 1.67, "stable_charges": [2, 1, 0, -1], "transition_levels": [{"charges": "+2/+1", "above_valence_band_eV": 0.18, "below_conduction_band_eV": 1.49}, {"charges": "+1/0", "above_valence_band_eV": 0.95, "below_conduction_band_eV": 0.72}, {"charges": "0/-1", "above_valence_band_eV": 1.14, "below_conduction_band_eV": 0.53}]}, "structure": {"cell": {"a": 5.76, "c": 10.828}, "sites": [["Cd", "4a", 0, 0, 0], ["Ge", "4b", 0, 0, 0.5], ["P", "8d", 0.2834, 0.25, 0.125]], "relaxed_in": "r²SCAN", "starting_structure": "a measured one from the Crystallography Open Database"}, "ground_state": {"method": "r²SCAN", "program": "our DFT code", "energy_above_hull_meV_per_atom": 0, "magnetic_order": "none"}, "notes_on_the_results": {"notes": ["VASP then ran HSE06 on seven of the defect's structures and on the perfect cell, with the atoms held. Those are the states that were stable in r²SCAN or might become so, and the hybrid hasn't tested any other charge. The valence-band top is the perfect cell's highest level, moved by r²SCAN's step from its k-point to the true top, and the gap of 1.7 eV is HSE06's by our DFT code.", "As the Fermi level rises through the gap, the defect's charge goes from +2 to +1, then 0, then −1. (+2/+1) lies 0.18 eV above the valence-band top and 1.49 eV below the conduction-band bottom. (+1/0) lies 0.95 eV above the valence-band top and 0.72 eV below the conduction-band bottom. (0/−1) lies 1.14 eV above the valence-band top and 0.53 eV below the conduction-band bottom.", "Counting from the valence-band top, the study from r²SCAN's energies, in the same gap, has (+2/+1) at 0.17 eV; (+1/0) at 0.86 eV; (0/−1) at 1.13 eV.", "At a charge of +2, with one unpaired electron and 65% of the atoms' spin on three P, it has 4 P at 2.31 to 2.47 Å, where Cd had 4 P at 2.56 Å. At a charge of +1, it has 4 P at 2.32 to 2.49 Å, where Cd had 4 P at 2.56 Å, and lies 0.3 Å off the site. At a charge of 0, with one unpaired electron and 62% of the atoms' spin on two P, it has 4 P at 2.24 to 2.73 Å, where Cd had 4 P at 2.56 Å, and lies 0.4 Å off the site. At a charge of −1, it has 3 P at 2.16 to 2.54 Å, where Cd had 4 P at 2.56 Å, and lies 0.6 Å off the site.", "That near the valence-band top, and at so high a charge, (+2/+1) may not lie in the gap at all, given the error of the correction for the cell's size.", "Places off the site weren't searched at a charge of +3, and so small an ion may lie lower at one. Only the nearest neighbours are listed, so longer bonds may be left out.", "The charge 0 is stable by only 0.09 eV, which is within this method's error, so it may not be stable at all."]}, "run_times": {"this_property": ["Our DFT code, r²SCAN single point (8 atoms, 75 k-points): 7 s on 4 vCPUs (Intel Xeon).", "Our DFT code, HSE06 single point with band energies (8 atoms, 75 k-points, bands at 3 k-points): 31 s on 16 vCPUs (AMD EPYC).", "Our DFT code, r²SCAN single point with band energies (8 atoms, 5×5×5 k-mesh, bands at 4 k-points): 11 s on 4 vCPUs (Intel Xeon).", "Our DFT code, r²SCAN DFPT Γ-point phonons, permittivity and Born charges with their ground state (8 atoms, 147 k-points, 256-point k-mesh for the field's response in a reduced basis): 2.2 min on 16 vCPUs (AMD EPYC).", "Our DFT code, r²SCAN DFPT permittivity and Born charges with their ground state (8 atoms, 600 k-points, 1,152-point non-uniform k-mesh for the field's response in a reduced basis): 15 min on 16 vCPUs (Intel Xeon).", "pydefect, finite-size charge corrections, 36 runs: 2 to 4 s each on 4 vCPUs, summing to 79 s.", "Its runs, timed or not, include those on the perfect crystal, and the semilocal search for the defect's structures."]}}